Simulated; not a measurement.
{"subject": "Segregation of F to the coincidence interface of Ir(111) with Ti-terminated TiN(111)", "series": ["Guests at the coincidence interface of Ir(111) with Ti-terminated TiN(111), in which the guest changes", "F at the interfaces of Ir (fcc), in which the other material or the faces that meet changes"], "method": "Plane-wave PAW r²SCAN, at a cutoff of 570 eV, with no spin–orbit coupling, zero-point energy or entropy. The periodic cell has 187 sites and one guest for every 1.02 nm² of the interface, 10.9 Å from its images. Its size is fixed, and its second interface, whose atoms are held, is 13.4 Å away across the Ir. The learned potential PET-MAD proposed forms at the interface from 72 starts. r²SCAN relaxed 7 of those forms, mostly the likeliest to be lowest. The perfect crystal, in a cell of 108 sites, was searched likewise. The starts had the guest both on sites and in holes, and an atom that it replaces goes to the perfect crystal. A guest beside a vacancy wasn't tried, and a large one may lie lower there. Nor was it tried on the sites of the TiN or inside that, where it may lie lower. Relaxations ran to 0.015 eV/Å, looser than the program's default, on 4 k-points with a Gaussian smearing of 0.25 eV. Each energy is a single point on 25 k-points, at a smearing of 0.15 eV, with a search for lower electronic states, extrapolated to no smearing. In those the program solves a few k-points and interpolates to the rest, which isn't its default, and the search's trials take a coarser mesh. The other cells' meshes are about as dense. The other methods are such single points on r²SCAN's lowest structures, scaled to their own volume of Ir: PBEsol (510 eV, lengths × 0.9959) and RPBE (510 eV, lengths × 1.011). Neighbours are an element's atoms up to 1.25 times as far as its nearest. A segregation energy is a form's energy less that of the guest's lowest form in the perfect crystal, so a negative one means that the interface binds it. Whether the guest would dissolve or precipitate isn't tested.", "known_errors": "In our tests on 6 cases at interfaces, twice the area moved the lowest segregation energy by 0.04 eV on average (8% of the mean size, and at most 0.11 eV), and the change in the work of separation by 0.07 eV on average (8% of the mean size, and at most 0.18 eV). Harder searches on other potentials found a form over 0.05 eV lower, in the bulk or at the interface, in none of 20 random cases, and on the faces in 4 of 20. None of those tests had a compound wire or SiO2. ", "lab_check": "Too few measurements could be compared to pass or fail our segregation energies at interfaces. Against the only one, a loosely measured enthalpy at Al's interface with Al₂O₃, r²SCAN bound the guest too weakly, by 57% of the measured size.", "clean_interface": {"method": "r²SCAN", "surface_cells_of_wire_and_partner": [16, 13], "angle_between_their_shortest_lattice_vectors_deg": 13.9, "wire_strain_percent": 0, "partner_principal_strains_percent": [0.8, 0.8], "wire_thickness_A": 13.4, "partner_thickness_A": 9.4, "wire_atoms_in_a_full_layer": 16, "wire_atoms_added_at_the_interface": 0, "wires_outer_layers": [{"atoms": 16, "spacing_from_the_partners_first_layer_A": 2.2}], "pairs_across_the_interface": {"Ir-N": {"shortest_A": 3.36}, "Ir-Ti": {"shortest_A": 2.41, "within_3.61_A": {"pairs_per_nm2": 46.9, "mean_A": 2.88}}}, "work_of_separation_J_m2": 5.85, "work_of_parting_one_layer_within_the_wire_J_m2": 3.65, "found_by": "learned potentials' searches over translations and the number of the wire's atoms, with the lowest forms relaxed in r²SCAN. The orientation and termination were chosen, and the interface was kept sharp."}, "in_the_perfect_crystal": [{"form": "in place of Ir", "r²SCAN": {"site_without_the_guest": {"neighbours": "12 Ir at a mean 2.72 Å", "Voronoi_volume_A3": 14.2}, "guest_off_that_site_A": 0.55, "guest_to_neighbours_A": {"Ir": [2.35, 2.35, 2.35, 2.79, 2.79, 2.79, 2.79, 2.79, 2.79]}, "guest_Voronoi_volume_A3": 14.2, "largest_move_of_the_host_A": 0.06, "guest_Bader_charge_e": -0.66}}], "at_the_interface": [{"form": "interstitial, 0.7 Å from the plane, towards the TiN", "such_places_per_nm2": 0.98, "r²SCAN": {"nearest_site_of_the_clean_cell_A": 1.86, "guest_to_neighbours_A": {"Ti": [1.96, 1.96, 1.96], "N": [2.38, 2.38, 2.38], "Ir": [2.61, 2.61, 2.62]}, "guest_Voronoi_volume_A3": 10.1, "largest_move_of_the_host_A": 0.15, "guest_Bader_charge_e": -0.79, "segregation_energy_eV": -3.01}}, {"form": "in place of Ir, 0.2 Å from the plane, towards the TiN", "such_places_per_nm2": 2.93, "r²SCAN": {"site_without_the_guest": {"neighbours": "3 Ti at a mean 2.77 Å, 9 Ir at a mean 2.74 Å and 3 N at a mean 3.76 Å", "Voronoi_volume_A3": 14.6}, "guest_off_that_site_A": 1.26, "guest_to_neighbours_A": {"Ti": [1.96, 1.99, 2.1], "N": [2.64, 2.71, 2.77]}, "guest_Voronoi_volume_A3": 13.9, "largest_move_of_the_host_A": 0.11, "guest_Bader_charge_e": -0.8, "segregation_energy_eV": -2.96}}, {"form": "in place of Ir, 0.2 Å from the plane, towards the TiN", "such_places_per_nm2": 2.93, "r²SCAN": {"site_without_the_guest": {"neighbours": "1 Ti at a mean 2.43 Å and 9 Ir at a mean 2.73 Å", "Voronoi_volume_A3": 14.6}, "guest_off_that_site_A": 1.43, "guest_to_neighbours_A": {"Ti": [1.91, 2.06, 2.08], "Ir": [2.58, 2.86, 2.99], "N": [2.58, 2.65, 2.81]}, "guest_Voronoi_volume_A3": 13.6, "largest_move_of_the_host_A": 0.26, "guest_Bader_charge_e": -0.8, "segregation_energy_eV": -2.93}}, {"form": "off its site, 0.2 Å from the plane, towards the TiN, with one Ir site (the roomiest) left empty 1.6 Å away", "such_places_per_nm2": 2.93, "r²SCAN": {"site_without_the_guest": {"neighbours": "2 Ti at a mean 2.67 Å, 9 Ir at a mean 2.74 Å and 3 N at a mean 3.92 Å", "Voronoi_volume_A3": 14.8}, "guest_off_that_site_A": 1.56, "guest_to_neighbours_A": {"Ti": [1.91, 2.0, 2.2], "Ir": [2.55, 2.79, 2.9], "N": [2.55, 2.74, 2.75]}, "guest_Voronoi_volume_A3": 13.7, "largest_move_of_the_host_A": 0.22, "guest_Bader_charge_e": -0.79, "segregation_energy_eV": -2.7}}, {"form": "interstitial, 0.7 Å from the plane, towards the TiN", "such_places_per_nm2": 2.93, "r²SCAN": {"nearest_site_of_the_clean_cell_A": 1.74, "guest_to_neighbours_A": {"Ti": [1.94, 1.96, 1.97], "Ir": [2.32, 2.6], "N": [2.39, 2.42, 2.42]}, "guest_Voronoi_volume_A3": 9.8, "largest_move_of_the_host_A": 0.27, "guest_Bader_charge_e": -0.79, "segregation_energy_eV": -2.61}}, {"form": "interstitial, 0.6 Å from the plane, towards the TiN", "such_places_per_nm2": 2.93, "r²SCAN": {"nearest_site_of_the_clean_cell_A": 1.75, "guest_to_neighbours_A": {"Ti": [1.94, 1.99, 1.99], "Ir": [2.17], "N": [2.39, 2.45, 2.5]}, "guest_Voronoi_volume_A3": 10.1, "largest_move_of_the_host_A": 0.34, "guest_Bader_charge_e": -0.78, "segregation_energy_eV": -2.58}}, {"form": "in place of Ir, 3.4 Å from the plane (the tightest site)", "such_places_per_nm2": 0.98, "r²SCAN": {"site_without_the_guest": {"neighbours": "12 Ir at a mean 2.71 Å", "Voronoi_volume_A3": 14.0}, "guest_off_that_site_A": 0.55, "guest_to_neighbours_A": {"Ir": [2.29, 2.39, 2.4, 2.65, 2.69, 2.78, 2.78, 2.82, 2.85]}, "guest_Voronoi_volume_A3": 14.0, "largest_move_of_the_host_A": 0.14, "guest_Bader_charge_e": -0.67, "segregation_energy_eV": -0.72}}], "lowest_form": {"segregation_energy_eV": {"r²SCAN": -3.01, "PBEsol": -2.95, "RPBE": -2.64}, "agreement": "The methods agree on the sign. In r²SCAN, PBEsol and RPBE the interface binds the guest. They span 0.37 eV, or 12% of the largest."}, "cohesion": {"method": "The cell is parted between its two materials by 13 Å of vacuum, with a dipole correction, and relaxed. The change in the work of separation is the guest's energy on the faces less that in its lowest form at the interface (Rice and Wang's measure), so a positive one strengthens it and a negative one embrittles it. This is ideal brittle parting, with no plasticity, and it matters only as far as the guest gathers there. r²SCAN relaxed 3 of the potential's forms on the faces. The two materials stay joined at the cell's second interface.", "lab_check": "This sort missed its lab check, of the sign of a guest's effect on adhesion. With the guest in the lowest form that counted on either face, r²SCAN (in some cases r²SCAN+rVV10) had the right sign in 12 of 13 cases where it lowers a measured adhesion, and in 6 of 11 where it raises one (3 of 11 before we found values on oxides' faces unsound, and stopped counting them). With the guest kept on the wire's face those were 9 of 13 and 9 of 11. Most of the measurements are loose, and a bare face can be far more reactive than a real one.", "doubts": ["Some of these results are doubtful; see the notes after them."], "with_the_guest_on_the_face_of_the_wire": {"form": "added, 2.0 Å beyond the outermost plane of the face of Ir", "r²SCAN": {"guest_to_neighbours_A": {"Ir": [1.94]}, "largest_move_of_the_host_A": 0.07, "guest_Bader_charge_e": -0.6, "change_in_work_function_eV": 0.35, "segregation_energy_eV": -4.34}, "change_in_work_of_separation_eV_per_guest": {"r²SCAN": -1.33, "PBEsol": -1.53, "RPBE": -1.69}, "at_this_coverage": {"r²SCAN": {"J_m2": -0.21, "percent_of_the_clean_work": -3.6}}, "agreement": "The methods agree on the sign. In r²SCAN, PBEsol and RPBE it lowers the work of this parting, which isn't the easiest. They span 0.36 eV, or 21% of the largest."}, "with_the_guest_on_the_face_of_the_other_material": {"form": "added, 1.2 Å beyond the outermost plane of the face of TiN", "r²SCAN": {"guest_to_neighbours_A": {"Ti": [2.14, 2.14, 2.14], "N": [2.91, 2.91, 2.91]}, "largest_move_of_the_host_A": 0.02, "guest_Bader_charge_e": -0.83, "change_in_work_function_eV": -0.06, "segregation_energy_eV": -7.32}, "change_in_work_of_separation_eV_per_guest": {"r²SCAN": -4.31, "PBEsol": -4.41, "RPBE": -4.42}, "at_this_coverage": {"r²SCAN": {"J_m2": -0.67, "percent_of_the_clean_work": -11.5}}, "agreement": "The methods agree on the sign. In r²SCAN, PBEsol and RPBE it lowers the work of separation of the interface. They span 0.11 eV, or 2% of the largest."}, "notes_on_the_results": {"doubts": ["In r²SCAN, PBEsol and RPBE, on the faces, the cell without the guest is magnetic, and the guest can change its moments.", "The clean Ir parts more easily within itself, so this isn't where the joint would break, and its own atoms may also gain by staying on the other face."]}}, "structure": {"about": "The lowest form at the interface, relaxed in r²SCAN, in Å, from the guest outwards. The interface is normal to z.", "cell": [[10.875, 0.0, 0.0], [-5.437, 9.418, 0.0], [5.437, -3.139, 22.777]], "atoms": "F 0.00 0.00 0.00; Ti 1.88 -0.43 0.35; Ti -0.57 1.84 0.35; Ti -1.31 -1.42 0.35; N 0.46 -1.73 1.57; N 1.27 1.27 1.57; N -1.73 0.47 1.57; Ir 1.35 -0.81 -2.07; Ir -1.41 -0.76 -2.07; Ir 0.02 1.60 -2.07; Ti 0.00 0.00 2.73; Ti 0.89 -3.39 0.41; Ti 2.49 2.47 0.41; Ti -3.38 0.92 0.41; Ir -0.08 -3.09 -1.80; Ir 2.71 1.50 -1.80; Ir -2.66 1.63 -1.80; N 3.39 -0.96 1.59; N -2.53 -2.45 1.59; N -0.86 3.42 1.59; Ti 2.95 0.74 2.77; Ti -0.84 -2.92 2.77; Ti 2.11 -2.19 2.78; Ti -2.12 2.19 2.77; Ti -2.95 -0.73 2.78; Ti 0.84 2.93 2.78; Ir -0.01 0.01 -4.18; N 1.67 -0.48 3.97; N -1.25 -1.20 3.97; N -0.42 1.69 3.97; Ir 4.01 -0.82 -1.78; Ir -2.74 -3.05 -1.78; Ir 2.65 -3.15 -1.78; Ir -1.30 3.92 -1.78; Ir -4.09 -0.71 -1.78; Ir 1.41 3.90 -1.78; Ti 3.81 -2.63 0.40; Ti -4.19 -1.99 0.40; Ti 0.37 4.62 0.40; Ti 4.65 0.29 0.39; Ti -2.08 -4.17 0.39; Ti -2.58 3.89 0.39; N 4.17 1.96 1.55; N -0.40 -4.59 1.55; N -3.78 2.64 1.56; N 2.54 -3.86 1.59; N 2.07 4.14 1.59; N -4.62 -0.27 1.59; Ir -1.41 -2.35 -4.14; Ir 1.33 -2.39 -4.14; Ir 2.73 -0.02 -4.14; Ir 1.40 2.37 -4.14; Ir -1.35 2.40 -4.14; Ir -2.76 0.05 -4.14; N 0.84 -3.38 3.99; N 2.50 2.43 3.99; N -3.36 0.96 3.99; Ti 0.42 -1.68 5.23; Ti 1.25 1.22 5.23; Ti -1.68 0.48 5.23; Ti 5.01 -1.45 2.77; Ir -5.42 1.60 -1.76; Ti 1.26 -5.08 2.77; Ti 3.77 3.64 2.77; Ti -5.04 1.45 2.77; Ir -4.11 3.95 -1.76; N 4.59 0.24 4.01; N -2.09 -4.09 4.01; N -2.51 3.86 4.01; N 3.76 -2.65 4.02; Ir 4.07 -2.37 -4.08; Ir -4.08 2.39 -4.07; Ir -4.11 -2.33 -4.08; Ir 0.01 4.73 -4.08; Ti 3.33 -0.96 5.24; Ti -2.51 -2.39 5.24; Ti -0.83 3.37 5.24; Ti -5.44 3.14 0.41; N 0.00 0.01 6.38; N 5.43 -3.14 1.61; Ir 5.43 -3.13 -1.76; Ir -0.02 -1.57 -6.33; Ir 1.37 0.79 -6.33; Ir -1.37 0.81 -6.33; Ti 4.18 -4.35 2.77; Ir -2.72 4.72 -4.06; Ir -5.45 0.00 -4.07; Ti -0.41 -4.58 5.22; Ti 4.16 1.95 5.22; Ti -3.77 2.64 5.22; Ti 2.51 -3.88 5.24; Ir 2.72 -1.58 -6.31; Ir -2.75 -1.55 -6.31; Ir 0.01 3.16 -6.31; N -0.82 -2.86 6.41; N 2.89 0.73 6.41; N -2.08 2.15 6.41; N 2.06 -2.18 6.41; N -2.93 -0.69 6.41; N 0.86 2.89 6.41; N -5.44 3.14 4.00; Ir -2.73 3.16 -6.31; Ir -4.10 0.81 -6.31; Ti 1.62 -0.50 7.59; Ti -1.26 -1.14 7.59; Ti -0.37 1.67 7.59; N 6.69 -1.93 4.02; Ir -6.80 3.91 -1.76; Ti 6.25 -0.23 5.24; Ti 5.43 -3.13 5.27; Ir -6.79 2.35 -4.07; N 4.96 -1.46 6.47; Ir -5.47 4.72 -4.07; N 1.27 -5.09 6.43; N 3.77 3.66 6.43; N -5.06 1.45 6.43; Ti 0.80 -3.41 7.60; Ti 2.56 2.41 7.60; Ti -3.37 1.02 7.60; Ti 7.11 -3.61 2.77; Ir -1.36 5.50 -6.29; Ir -5.45 -1.56 -6.29; N 5.85 -4.82 4.02; Ir 1.36 -0.79 -8.51; Ir -1.38 -0.77 -8.51; Ir 0.00 1.59 -8.51; Ti 4.53 0.25 7.59; Ti 3.66 -2.74 7.59; N 4.22 -4.38 6.47; Ir -5.44 3.15 -6.31; Ir -0.03 -3.14 -8.52; Ir 2.73 1.57 -8.52; Ir -2.73 1.60 -8.52; Ir -6.80 0.79 -6.31; Ir -4.09 5.48 -6.31; Ir 2.71 -3.13 -8.52; Ir 4.09 -0.79 -8.52; Ir 1.36 3.93 -8.52; Ir -4.09 -0.77 -8.52; Ir -2.74 -3.14 -8.52; Ir -1.36 3.95 -8.52; Ir 0.00 0.01 9.74; Ti -5.44 3.15 7.57; Ti 2.95 -5.61 7.59; Ir 1.40 -2.29 9.78; Ir 1.28 2.38 9.78; Ir -2.70 -0.07 9.78; Ir -1.35 -2.41 9.77; Ir 2.76 0.05 9.77; Ir -1.42 2.38 9.77; Ir -5.43 1.58 -8.53; Ir -4.09 3.94 -8.53; Ti 6.66 -1.79 7.59; N 7.12 -3.56 6.47; Ir -8.17 4.73 -4.07; Ir 5.43 -3.13 -8.52; Ti 7.54 -5.29 5.24; Ir -0.01 0.01 -10.67; Ir -8.14 3.15 -6.31; Ir -6.81 5.50 -6.31; Ir -0.03 -4.72 9.73; Ir 4.10 2.34 9.73; Ir -4.08 2.40 9.73; Ti 5.98 -4.87 7.59; Ir 4.13 -2.30 9.91; Ir 1.32 -2.37 -10.71; Ir 2.74 -0.03 -10.71; Ir -1.41 -2.35 -10.71; Ir -2.73 0.05 -10.71; Ir 1.40 2.34 -10.71; Ir -1.34 2.40 -10.71; Ir 2.67 -4.62 9.79; Ir 5.52 0.00 9.79; Ir -6.81 3.92 -8.53; Ir 4.06 -2.37 -10.74; Ir -4.10 -2.33 -10.74; Ir 0.02 4.72 -10.74; Ir -4.08 2.39 -10.74; Ir -5.43 0.02 -10.74; Ir -2.74 4.72 -10.74; Ir 5.36 -4.67 9.91; Ir 6.80 -2.42 9.91; Ti 8.82 -4.04 7.59; Ir -9.52 5.51 -6.29; Ir -6.78 2.35 -10.74; Ir -5.47 4.71 -10.74; Ir 8.10 -4.78 9.79; Ir -8.16 4.70 -10.74"}, "run_times": ["relaxations with the learned potential PET-MAD, which propose the guest's sites, 3 runs (108 to 187 atoms): 100 to 730 s each on 16 vCPUs (AMD EPYC, Intel Xeon).", "r²SCAN relaxation, 5 runs (108 to 109 atoms): 135 to 604 s each on 8 vCPUs (AMD EPYC).", "r²SCAN single point, with a search for lower electronic states, in the DFT code, 7 runs (108 to 188 atoms): 302 to 2,493 s each on 16 vCPUs (AMD EPYC).", "r²SCAN single point, with a search for lower electronic states, in the DFT code, 2 runs (108 to 187 atoms): 50 to 178 s each on one H100.", "PBEsol stresses of the perfect crystal, for its lattice, in the DFT code (1 atoms): 5 s on 16 vCPUs (AMD EPYC).", "PBEsol single point, with a search for lower electronic states, in the DFT code, 6 runs (108 to 188 atoms): 22 to 83 s each on one H200.", "RPBE stresses of the perfect crystal, for its lattice, in the DFT code (1 atoms): 5 s on 16 vCPUs (AMD EPYC).", "RPBE single point, with a search for lower electronic states, in the DFT code, 5 runs (108 to 188 atoms): 25 to 86 s each on one H200.", "RPBE single point, with a search for lower electronic states, in the DFT code, 2 runs (108 to 187 atoms): 30 to 53 s each on one H100.", "r²SCAN relaxation, 6 runs (187 to 188 atoms): 16 to 62 s each on one H200.", "r²SCAN relaxation, 8 runs (187 to 188 atoms): 345 to 767 s each on 16 vCPUs (AMD EPYC, Intel Xeon).", "r²SCAN single point, with a search for lower electronic states, in the DFT code, 5 runs (187 to 188 atoms): 120 to 137 s each on one H200.", "r²SCAN single point, with a search for lower electronic states, in the DFT code, in which at least one calculation stopped for want of memory (188 atoms): 2,339 s on 16 vCPUs (AMD EPYC).", "PBEsol single point, with a search for lower electronic states, in the DFT code (187 atoms): 77 s on one H100."]}